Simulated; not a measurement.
{"material": "amorphous SiO₂/largely crystalline HfO₂ with an oxide layer of 75% W and 25% Mo", "family": "dipole layers between amorphous silica and largely crystalline hafnia", "design": {"dopant": "W", "codopant": "Mo", "share": 25}, "added_cations_1e14_per_cm2": {"Mo": 1.81, "W": 5.44}, "method": "Learned potentials made this structure. NEP89 quenched the two films, and PET-MAD relaxed them, and then, with every mass set to 25 u, melted the middle of the stack at 5000 K, held it at 3200 K for 4.5 ps, cooled it to 1400 K in 9 ps and then to 100 K, and relaxed it. r²SCAN at 500 eV (PAW, Γ point, dipole correction) then relaxed it for up to 12 steps, towards 0.12 eV/Å. Atoms tagged 0 stayed where the potentials put them, and those tagged 2 moved as one body. The undoped stacks' and crystalline oxides' values were calculated beforehand in the DFT code, with the same PAW files. A threshold shift is the vacuum step of a blank, which is the same stack with a layer of HfO₂, less this stack's.", "check_against_measurements": "This method missed its check: for six elements, differences between mean shifts were 0.32 V off, where 0.25 was allowed and predicting no change gives 0.44. That supports a large change's direction, and not its size. The other quantities are unchecked. No measured shift was compared for Mo. No measured shift was compared for W.", "limits": "There is no silicon channel, gate metal or fixed charge, and the layer was put at the interface by hand. The potentials have no explicit long-range electrostatics. PET-MAD's energies favour large dipoles more than r²SCAN's do, so it probably exaggerates differences between layers. The slab's free faces can set its gap. The melt's height is fixed by an assumed volume for each oxide, which the added thickness mostly repeats.", "note": "This is one small glass. Its step scatters from glass to glass by 0.6 to 1.2 V, depending on the layer, so only the mean of many is a prediction. A state's shares are as the DFT code divides it among the atoms, and another division would give other shares.", "zero_of_the_shifts": "The blank only adds HfO₂ to HfO₂, which should shift nothing, yet its vacuum step lies 0.26 ± 0.05 V from that of the stack with no layer, for an unknown cause. So the zero of these shifts is unsure by about that much, and those from the blank were mostly more negative than the measured ones. This layer's mean shift is negative from the blank and positive from the stack with no layer, so the calculation doesn't show which way it moves a threshold.", "threshold_shift_of_all_cells_V": {"mean": -0.197, "standard_error": 0.074, "cells": 125, "mean_from_the_stack_with_no_layer": 0.069}, "r2SCAN": {"vacuum_step_hafnia_less_silica_eV": -1.619, "slab_gap_eV": 2.713, "highest_filled_state_shares": {"O": 0.95, "Si": 0.05, "Hf": 0.0, "W": 0.0, "Mo": 0.0}, "lowest_empty_state_shares": {"O": 0.38, "Si": 0.01, "Hf": 0.02, "W": 0.43, "Mo": 0.15}, "threshold_shift_V": 0.034, "largest_force_left_eV_per_angstrom": 0.178, "dopants": {"Mo": {"effective_coordination_number": 3.79, "oxygen_bond_angstrom": 1.764, "share_of_its_oxygens_on_Si": 0.0, "share_of_its_oxygens_on_Hf": 0.43}, "W": {"effective_coordination_number": 4.05, "oxygen_bond_angstrom": 1.801, "share_of_its_oxygens_on_Si": 0.4, "share_of_its_oxygens_on_Hf": 0.28}}, "Si_O_Si_bridges": 44, "oxygens_on_one_Si": 10, "O_O_bonds": 0}, "structure_from_the_learned_potentials": {"cell_angstrom": [10.5, 10.5, 31.0], "elements": "O O Si O O O O Si O O O Si O O O Si O Si Si O O O O O O O Si O Si Si O O O Si O O Si O Si O Si O O O O Si O O Si O Si O O O O Si O O Si O O Si Si O O Si Si O Si Si O O O Hf O Hf O Hf Hf Hf Hf Hf O O O O O Hf O O O O O O O Hf O Hf O Hf O Hf O O Hf O Hf O Hf O O O Hf O O O O Hf O O O O O Hf O Hf Hf O O O Hf O Hf O O O O Hf O Hf O O O O W O O O O O O O O O W O Mo O O O O O Mo O W O O W O W O W O O O O", "tags": "01110110011110011111010011011001010100000110011000001100011110110000110111122212122222121112121122212221112212111122212212121121121111112222212111111111111111111111111111111111", "positions_angstrom": [[8.967, 6.445, 8.39], [9.481, 8.995, 12.54], [10.394, 4.297, 14.54], [5.266, 6.603, 9.944], [9.405, 0.626, 8.276], [5.528, 2.155, 19.915], [9.22, 4.952, 10.528], [9.169, 3.607, 6.521], [5.308, 5.463, 5.562], [0.705, 8.821, 18.272], [7.175, 9.43, 12.518], [8.007, 7.967, 12.234], [3.803, 7.638, 11.711], [7.286, 8.563, 8.154], [1.901, 3.538, 7.803], [9.861, 0.066, 12.399], [7.747, 0.006, 10.134], [2.035, 4.37, 9.185], [9.278, 10.326, 9.632], [2.71, 9.239, 9.741], [4.008, 9.13, 7.643], [3.59, 4.783, 9.323], [6.119, 5.39, 7.995], [0.86, 5.498, 9.063], [5.533, 9.065, 10.57], [4.365, 2.985, 11.035], [3.455, 10.267, 8.638], [7.489, 4.109, 12.37], [2.486, 8.408, 11.09], [6.698, 5.622, 6.443], [3.082, 10.198, 5.481], [10.199, 0.385, 10.823], [2.336, 0.606, 7.814], [6.601, 10.115, 11.197], [7.866, 4.524, 6.096], [0.712, 0.733, 13.093], [9.377, 0.523, 6.649], [7.292, 7.122, 6.087], [1.704, 3.716, 6.2], [3.676, 7.601, 5.347], [1.979, 0.696, 6.22], [2.003, 9.32, 12.296], [6.398, 7.162, 12.369], [3.804, 6.419, 7.527], [4.608, 0.813, 9.161], [2.246, 0.358, 12.619], [5.769, 0.956, 11.533], [8.884, 2.026, 6.197], [8.414, 7.812, 9.064], [9.402, 3.874, 8.106], [4.685, 5.792, 8.718], [0.396, 0.261, 6.072], [1.84, 3.638, 10.637], [0.851, 3.077, 15.048], [2.661, 4.949, 5.637], [9.754, 5.168, 9.011], [0.123, 4.007, 5.839], [9.857, 4.141, 12.966], [3.031, 3.555, 11.769], [3.479, 5.04, 12.349], [7.946, 7.677, 10.581], [7.172, 8.71, 6.52], [8.825, 5.073, 12.083], [3.012, 0.895, 11.281], [8.358, 9.813, 6.151], [4.127, 9.036, 6.026], [3.829, 6.07, 5.944], [2.122, 2.226, 5.644], [5.375, 7.57, 11.214], [4.463, 1.409, 10.722], [5.762, 9.239, 5.854], [9.691, 8.816, 9.199], [7.755, 4.126, 18.109], [7.286, 3.241, 20.049], [2.492, 2.832, 13.092], [3.848, 9.472, 24.118], [0.347, 5.591, 25.598], [2.095, 1.636, 25.221], [3.754, 8.851, 19.85], [7.344, 4.228, 24.128], [5.815, 5.928, 21.54], [2.097, 6.888, 25.226], [9.086, 5.638, 23.646], [7.348, 8.036, 25.653], [9.084, 0.388, 23.635], [0.346, 8.034, 25.649], [3.787, 9.876, 21.853], [0.346, 4.225, 24.123], [7.218, 9.721, 21.924], [2.356, 7.615, 20.746], [9.084, 9.388, 20.205], [5.599, 8.358, 23.837], [9.525, 6.301, 18.593], [2.095, 5.637, 23.643], [3.168, 0.598, 13.926], [0.474, 8.587, 20.337], [7.344, 2.783, 25.651], [7.346, 9.474, 24.118], [9.093, 3.112, 23.834], [9.124, 5.513, 21.556], [9.095, 8.358, 23.834], [0.345, 9.473, 24.12], [7.34, 0.341, 25.592], [0.419, 4.468, 22.072], [7.072, 8.619, 20.056], [0.192, 1.699, 21.309], [9.092, 1.638, 25.22], [5.594, 3.112, 23.837], [2.186, 0.838, 21.595], [5.597, 5.64, 23.644], [3.966, 1.973, 21.938], [5.186, 7.623, 20.773], [0.572, 3.112, 19.792], [3.602, 7.145, 18.476], [3.848, 0.338, 25.591], [2.098, 3.109, 23.832], [0.346, 2.781, 25.644], [9.036, 0.512, 21.485], [5.593, 0.389, 23.633], [3.846, 8.033, 25.648], [7.329, 4.458, 22.009], [2.096, 8.358, 23.834], [7.646, 6.876, 21.082], [5.598, 6.887, 25.231], [5.506, 9.963, 19.893], [3.982, 3.438, 20.288], [5.594, 1.634, 25.221], [3.025, 7.297, 14.21], [3.852, 4.869, 21.862], [0.338, 0.341, 25.591], [5.571, 0.74, 21.498], [9.925, 0.054, 16.925], [1.915, 5.823, 21.533], [0.372, 9.745, 22.032], [0.064, 6.892, 21.33], [7.428, 1.782, 21.596], [7.343, 5.591, 25.608], [9.095, 6.889, 25.23], [3.843, 2.781, 25.65], [3.846, 4.225, 24.125], [2.093, 0.386, 23.638], [0.816, 1.378, 18.571], [3.846, 5.591, 25.6], [2.404, 2.23, 20.121], [7.89, 2.699, 13.557], [1.498, 7.106, 11.446], [7.508, 9.549, 18.193], [5.757, 4.675, 20.037], [8.793, 6.55, 12.717], [3.209, 9.925, 17.993], [4.942, 5.941, 16.27], [8.806, 3.304, 14.974], [10.458, 3.789, 17.95], [2.104, 5.595, 16.649], [9.21, 5.01, 17.479], [7.865, 6.193, 16.3], [3.555, 5.662, 17.487], [6.361, 2.277, 14.124], [1.8, 0.706, 16.126], [1.929, 4.677, 19.943], [7.456, 1.391, 16.644], [1.958, 10.059, 20.027], [6.396, 7.06, 16.704], [8.706, 1.169, 12.895], [2.345, 6.342, 12.986], [10.031, 5.278, 15.777], [3.847, 4.104, 18.294], [1.472, 10.416, 17.815], [1.142, 5.389, 13.881], [8.413, 0.519, 17.751], [8.552, 1.532, 19.325], [2.375, 2.027, 14.911], [6.315, 8.476, 15.804], [9.211, 3.98, 20.296], [6.449, 7.315, 18.458], [3.588, 2.844, 15.744]]}, "structure_after_r2SCAN": {"cell_angstrom": [10.5, 10.5, 31.0], "elements": "O O Si O O O O Si O O O Si O O O Si O Si Si O O O O O O O Si O Si Si O O O Si O O Si O Si O Si O O O O Si O O Si O Si O O O O Si O O Si O O Si Si O O Si Si O Si Si O O O Hf O Hf O Hf Hf Hf Hf Hf O O O O O Hf O O O O O O O Hf O Hf O Hf O Hf O O Hf O Hf O Hf O O O Hf O O O O Hf O O O O O Hf O Hf Hf O O O Hf O Hf O O O O Hf O Hf O O O O W O O O O O O O O O W O Mo O O O O O Mo O W O O W O W O W O O O O", "tags": "01110110011110011111010011011001010100000110011000001100011110110000110111122212122222121112121122212221112212111122212212121121121111112222212111111111111111111111111111111111", "positions_angstrom": [[8.967, 6.445, 8.39], [9.526, 8.976, 12.501], [10.393, 4.412, 14.572], [5.306, 6.636, 9.904], [9.405, 0.626, 8.276], [5.688, 3.142, 20.227], [9.227, 4.939, 10.528], [9.169, 3.607, 6.521], [5.308, 5.463, 5.562], [0.848, 9.823, 18.717], [7.217, 9.418, 12.558], [8.032, 7.956, 12.229], [3.841, 7.595, 11.661], [7.286, 8.563, 8.154], [1.901, 3.538, 7.803], [9.955, 0.028, 12.352], [7.837, -0.012, 10.194], [2.029, 4.37, 9.177], [9.341, 10.307, 9.624], [2.715, 9.281, 9.779], [4.008, 9.13, 7.643], [3.574, 4.819, 9.352], [6.119, 5.39, 7.995], [0.86, 5.498, 9.063], [5.576, 9.094, 10.611], [4.363, 2.984, 11.015], [3.455, 10.267, 8.638], [7.573, 4.075, 12.416], [2.538, 8.436, 11.129], [6.698, 5.622, 6.443], [3.082, 10.198, 5.481], [10.335, 0.321, 10.782], [2.336, 0.606, 7.814], [6.664, 10.125, 11.238], [7.866, 4.524, 6.096], [0.772, 0.668, 13.11], [9.377, 0.523, 6.649], [7.292, 7.122, 6.087], [1.704, 3.716, 6.2], [3.676, 7.601, 5.347], [1.979, 0.696, 6.22], [2.207, 9.297, 12.434], [6.422, 7.158, 12.357], [3.804, 6.419, 7.527], [4.608, 0.813, 9.161], [2.338, 0.354, 12.733], [5.856, 0.998, 11.513], [8.884, 2.026, 6.197], [8.414, 7.812, 9.064], [9.402, 3.874, 8.106], [4.685, 5.792, 8.718], [0.396, 0.261, 6.072], [1.826, 3.586, 10.596], [1.029, 3.379, 15.149], [2.661, 4.949, 5.637], [9.754, 5.168, 9.011], [0.123, 4.007, 5.839], [9.975, 4.214, 12.958], [3.012, 3.549, 11.723], [3.414, 5.029, 12.321], [7.967, 7.678, 10.58], [7.172, 8.71, 6.52], [8.881, 5.073, 12.09], [3.114, 0.867, 11.39], [8.358, 9.813, 6.151], [4.127, 9.036, 6.026], [3.829, 6.07, 5.944], [2.122, 2.226, 5.644], [5.415, 7.574, 11.196], [4.511, 1.401, 10.732], [5.762, 9.239, 5.854], [9.708, 8.797, 9.166], [7.741, 4.935, 18.408], [7.418, 4.279, 20.365], [2.46, 2.838, 13.053], [3.948, 10.62, 24.47], [0.446, 6.739, 25.95], [2.195, 2.784, 25.573], [3.848, 9.879, 20.316], [7.443, 5.376, 24.48], [5.914, 6.958, 21.871], [2.196, 8.036, 25.578], [9.186, 6.786, 23.998], [7.448, 9.184, 26.004], [9.184, 1.536, 23.987], [0.446, 9.182, 26.0], [3.909, 10.959, 22.244], [0.445, 5.373, 24.475], [7.319, 10.792, 22.276], [2.427, 8.767, 21.358], [9.184, 10.441, 20.577], [5.698, 9.506, 24.189], [9.592, 7.104, 18.218], [2.194, 6.785, 23.994], [3.187, 0.694, 14.071], [0.589, 9.699, 20.745], [7.443, 3.931, 26.002], [7.445, 10.622, 24.47], [9.192, 4.26, 24.186], [9.223, 6.552, 21.903], [9.195, 9.506, 24.186], [0.444, 10.621, 24.471], [7.44, 1.489, 25.944], [0.517, 5.586, 22.435], [7.176, 9.627, 20.366], [0.249, 2.782, 21.521], [9.191, 2.786, 25.572], [5.694, 4.26, 24.188], [2.248, 1.967, 21.942], [5.697, 6.788, 23.996], [4.112, 3.012, 22.242], [5.312, 8.662, 21.138], [0.63, 4.17, 19.944], [3.498, 8.089, 19.117], [3.947, 1.486, 25.943], [2.197, 4.257, 24.183], [0.446, 3.929, 25.995], [9.126, 1.596, 21.817], [5.693, 1.537, 23.984], [3.946, 9.181, 26.0], [7.435, 5.526, 22.356], [2.196, 9.506, 24.186], [7.745, 7.906, 21.408], [5.697, 8.035, 25.583], [5.615, 10.972, 20.25], [4.189, 4.404, 20.634], [5.693, 2.782, 25.573], [3.248, 7.227, 14.193], [3.919, 5.928, 22.137], [0.437, 1.489, 25.943], [5.708, 1.756, 21.842], [10.066, 1.132, 17.414], [1.99, 6.864, 21.783], [0.468, 10.896, 22.4], [0.103, 7.904, 21.424], [7.534, 2.859, 21.961], [7.442, 6.739, 25.96], [9.194, 8.037, 25.582], [3.942, 3.929, 26.002], [3.946, 5.373, 24.477], [2.192, 1.534, 23.99], [1.326, 2.469, 18.71], [3.945, 6.739, 25.952], [2.417, 3.5, 20.625], [8.031, 2.652, 13.549], [1.513, 7.172, 11.471], [7.614, 10.498, 18.534], [5.867, 5.694, 20.365], [8.807, 6.548, 12.719], [3.41, 10.825, 18.394], [4.679, 6.98, 16.895], [9.023, 3.213, 14.928], [10.362, 4.507, 18.092], [1.893, 6.618, 17.181], [9.114, 5.662, 17.439], [7.607, 6.749, 16.436], [3.298, 6.625, 18.102], [6.574, 2.138, 14.217], [1.934, 1.094, 16.315], [1.783, 5.927, 20.055], [7.552, 2.379, 17.035], [2.096, 11.173, 20.41], [6.352, 7.814, 17.084], [8.811, 1.166, 12.784], [2.382, 6.387, 13.007], [9.756, 5.46, 15.646], [3.775, 4.985, 18.678], [1.7, 11.338, 18.135], [1.13, 5.587, 13.977], [8.501, 1.508, 18.146], [8.675, 2.538, 19.709], [2.493, 2.256, 14.922], [6.349, 9.232, 16.192], [9.325, 5.093, 20.554], [6.633, 8.193, 18.799], [3.786, 3.089, 15.6]]}, "run_times": ["melt and quench of 2 cells with the learned potential PET-MAD, 64 runs (176 atoms): 2,081 to 5,469 s each on 4 vCPUs (AMD EPYC, Intel Xeon).", "r²SCAN relaxation, 127 runs (176 atoms): 154 to 815 s each on 16 vCPUs (AMD EPYC, Intel Xeon).", "HSE06 single point, 4 runs (176 atoms): 682 to 804 s each on 16 vCPUs (AMD EPYC, Intel Xeon)."]}